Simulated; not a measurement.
{"material": "amorphous Si₀.₆Hf₀.₄O₂ on Ge", "family": "amorphous insulators on silicon, germanium and other cubic channels", "design": {"channel": "Ge", "host": "Si", "guest": "Hf", "share": 0.4, "nitrogen": 0}, "what": "one periodic stack of amorphous Si₀.₆Hf₀.₄O₂ and Ge(001), with two interfaces", "formula": "Hf18Ge88O106Si27", "method": "A stack is periodic, with two abrupt interfaces on Ge(001), and has no native oxide, interlayer, hydrogen or fixed charge. The insulator has just enough extra anions to take the electrons of the faces' cut bonds. The insulator was melted and quenched between the faces by the learned potential PET-MAD, with every mass set to 25 u, under restraints that keep the channel whole, its back bonds free of anions, the anions apart and the film unpolarised. Then r²SCAN relaxed it for up to about eight steps at one k-point, with the channel's inner planes held, and lined up the two sides by the potentials at their atoms. The insulator's edges are medians over 6 cells of the glass alone, which PET-MAD quenched and r²SCAN relaxed. They are from PBE0 with 1/ε∞ of exact exchange, in one snapshot of PET-MAD's zero-point and 300 K vibrations. The channel's edges are HSE06's at r²SCAN's lattice, with the valence edge raised as spin–orbit coupling raises r²SCAN's. The code is our DFT code, but for the channel's lattice and spin–orbit shift and the glass's ε∞, which are VASP's.", "check_against_measurements": {"summary": "This method failed its check, against internal photoemission from one group on 12 channels and photoemission from seven groups on silicon. Between channels, a change in the insulator's conduction edge over the channel's valence edge was 0.68 eV off (root mean square), where 0.5 was allowed and predicting no change gives 0.70. A change of insulator was 0.69 eV off for electrons, against 0.64, and 0.87 for holes, against 0.92. Without silica, both were about twice as far off as predicting no change. Against internal photoemission, the conduction edges of insulators other than silica lay 0.5 eV too low on silicon, on average, and 0.5 eV too high on germanium. Barriers for holes were 0.7 eV too high on average, and Al₂O₃'s and HfO₂'s on silicon 0.9 to 2.3 eV too high. Nine of the alloy channels weren't compared, SiGe among them. The channel's gap, which the barrier for electrons subtracts, is unchecked, as are the density, the permittivity and the bonds.", "properties": {}}, "caveats": ["The potential feels no long-range field, and it sets where the ions near the interface end up, and so the interface's dipole. Melting eight pairs again in r²SCAN moved their mean barriers by up to 0.7 eV, and the standard errors leave that out.", "A stack has a gap if r²SCAN gives it over 0.3 eV at its one k-point. The others are averaged in, and the mean is unsound if they are the majority.", "By our own rule, a cell is partly crystallised if its cations' strongest Bragg peak is over half a perfect crystal's. Glassy ones have 0.15 to 0.4 of it, and some lie between.", "The hybrid's gaps of these glasses can miss those of real films by about 2 eV either way. Silica's is 9.9 eV against a measured 8.9 (Afanas'ev and Stesmans, 2000)."], "this_stack": {"electron_barrier_ev": 3.39, "hole_barrier_ev": 3.972, "r2scan_gap_at_one_k_point_ev": 0.812}, "mean_of_all_stacks": {"electron_barrier_ev": 3.503, "hole_barrier_ev": 3.859, "percent_with_a_gap": 100.0}, "partly_crystallised": false, "strongest_bragg_peak_of_the_cations": 0.179, "mean_atom_of_the_channel_faces": {"bonds_to_insulator_anions": 2.062, "bonds_to_insulator_cations": 0.0, "bonds_along_the_face": 0.0, "share_with_under_four_bonds": 0.062}, "largest_force_left_ev_angstrom": 0.206, "quench_ps": 13.8, "structure_from_learned_potential": {"lattice_angstrom": [[11.361, 0.0, 0.0], [0.0, 11.361, 0.0], [0.0, 0.0, 33.551]], "sites_fractional": [["Ge", 0.9848, 0.0102, 0.4148], ["Ge", 0.1979, 0.2061, 0.4455], ["Ge", 0.9801, 0.4793, 0.4274], ["Ge", 0.2594, 0.7625, 0.4131], ["Ge", 0.4576, 0.9772, 0.4234], ["Ge", 0.7746, 0.2684, 0.4233], ["Ge", 0.496, 0.5435, 0.4203], ["Ge", 0.8421, 0.78, 0.4382], ["Ge", 0.1307, 0.3617, 0.388], ["Ge", 0.3493, 0.1344, 0.3856], ["Ge", 0.116, 0.8794, 0.3773], ["Ge", 0.3716, 0.6322, 0.371], ["Ge", 0.6183, 0.3822, 0.3867], ["Ge", 0.8688, 0.1385, 0.374], ["Ge", 0.636, 0.8681, 0.391], ["Ge", 0.8727, 0.6274, 0.3838], ["Ge", 0.0065, 0.2583, 0.3382], ["Ge", 0.2492, 0.0024, 0.3383], ["Ge", 0.9965, 0.7459, 0.3384], ["Ge", 0.2422, 0.4917, 0.3397], ["Ge", 0.4945, 0.2488, 0.343], ["Ge", 0.7412, 0.9973, 0.3404], ["Ge", 0.5112, 0.7613, 0.3388], ["Ge", 0.745, 0.5005, 0.3411], ["Ge", 0.125, 0.125, 0.2963], ["Ge", 0.375, 0.375, 0.2963], ["Ge", 0.125, 0.625, 0.2963], ["Ge", 0.375, 0.875, 0.2963], ["Ge", 0.625, 0.125, 0.2963], ["Ge", 0.875, 0.375, 0.2963], ["Ge", 0.625, 0.625, 0.2963], ["Ge", 0.875, 0.875, 0.2963], ["Ge", 0.0, 0.0, 0.254], ["Ge", 0.25, 0.25, 0.254], ["Ge", 0.0, 0.5, 0.254], ["Ge", 0.25, 0.75, 0.254], ["Ge", 0.5, 0.0, 0.254], ["Ge", 0.75, 0.25, 0.254], ["Ge", 0.5, 0.5, 0.254], ["Ge", 0.75, 0.75, 0.254], ["Ge", 0.125, 0.375, 0.2116], ["Ge", 0.375, 0.125, 0.2116], ["Ge", 0.125, 0.875, 0.2116], ["Ge", 0.375, 0.625, 0.2116], ["Ge", 0.625, 0.375, 0.2116], ["Ge", 0.875, 0.125, 0.2116], ["Ge", 0.625, 0.875, 0.2116], ["Ge", 0.875, 0.625, 0.2116], ["Ge", 0.0, 0.25, 0.1693], ["Ge", 0.25, 0.0, 0.1693], ["Ge", 0.0, 0.75, 0.1693], ["Ge", 0.25, 0.5, 0.1693], ["Ge", 0.5, 0.25, 0.1693], ["Ge", 0.75, 0.0, 0.1693], ["Ge", 0.5, 0.75, 0.1693], ["Ge", 0.75, 0.5, 0.1693], ["Ge", 0.125, 0.125, 0.127], ["Ge", 0.375, 0.375, 0.127], ["Ge", 0.125, 0.625, 0.127], ["Ge", 0.375, 0.875, 0.127], ["Ge", 0.625, 0.125, 0.127], ["Ge", 0.875, 0.375, 0.127], ["Ge", 0.625, 0.625, 0.127], ["Ge", 0.875, 0.875, 0.127], ["Ge", 0.0051, 0.9939, 0.0872], ["Ge", 0.2515, 0.2505, 0.0833], ["Ge", 0.9987, 0.5018, 0.0847], ["Ge", 0.2607, 0.7462, 0.0847], ["Ge", 0.5016, 0.9995, 0.0817], ["Ge", 0.7555, 0.2441, 0.0845], ["Ge", 0.5167, 0.4913, 0.0831], ["Ge", 0.7456, 0.7585, 0.0836], ["Ge", 0.1289, 0.383, 0.042], ["Ge", 0.3821, 0.13, 0.0395], ["Ge", 0.1397, 0.8839, 0.0462], ["Ge", 0.3967, 0.6252, 0.0439], ["Ge", 0.6551, 0.3747, 0.0383], ["Ge", 0.8852, 0.1167, 0.0458], ["Ge", 0.6307, 0.8825, 0.0366], ["Ge", 0.8765, 0.6354, 0.0444], ["Ge", 0.0141, 0.2383, 0.0053], ["Ge", 0.2229, 0.0331, 0.0008], ["Ge", 0.0428, 0.7274, 0.0106], ["Ge", 0.2759, 0.4973, 0.0035], ["Ge", 0.5037, 0.2688, 0.9985], ["Ge", 0.78, 0.9962, 0.9959], ["Ge", 0.5121, 0.7454, 0.9959], ["Ge", 0.8108, 0.4895, 0.9961], ["O", 0.2172, 0.0599, 0.8667], ["O", 0.403, 0.9687, 0.9049], ["O", 0.0268, 0.2371, 0.5628], ["Si", 0.5755, 0.0413, 0.8216], ["Si", 0.2488, 0.7133, 0.7093], ["O", 0.5857, 0.5673, 0.5094], ["Hf", 0.8452, 0.1946, 0.8375], ["Hf", 0.1139, 0.3386, 0.6033], ["O", 0.4276, 0.0835, 0.6174], ["Hf", 0.8587, 0.9748, 0.7084], ["O", 0.2444, 0.3048, 0.8157], ["Si", 0.727, 0.122, 0.5068], ["O", 0.9222, 0.9494, 0.7621], ["O", 0.7233, 0.0727, 0.7293], ["Hf", 0.0127, 0.3153, 0.7051], ["Si", 0.3854, 0.0343, 0.5142], ["O", 0.5703, 0.79, 0.5116], ["O", 0.4933, 0.1403, 0.72], ["Si", 0.2316, 0.3364, 0.7681], ["O", 0.7668, 0.7184, 0.4803], ["O", 0.0797, 0.0978, 0.4455], ["O", 0.4781, 0.5306, 0.8102], ["O", 0.4178, 0.3092, 0.6751], ["Hf", 0.177, 0.2578, 0.8686], ["O", 0.2694, 0.9161, 0.5905], ["O", 0.2271, 0.9647, 0.9536], ["O", 0.4146, 0.8454, 0.972], ["O", 0.3382, 0.2102, 0.8979], ["Si", 0.6073, 0.902, 0.5382], ["Si", 0.5914, 0.5838, 0.788], ["Si", 0.8377, 0.4945, 0.8251], ["O", 0.7611, 0.0909, 0.9537], ["O", 0.3983, 0.1654, 0.5323], ["O", 0.9597, 0.482, 0.9776], ["Hf", 0.9116, 0.9023, 0.62], ["Si", 0.1345, 0.5136, 0.6817], ["O", 0.6362, 0.1939, 0.5342], ["O", 0.2068, 0.6771, 0.4528], ["O", 0.9173, 0.266, 0.9631], ["O", 0.0423, 0.5725, 0.9019], ["O", 0.7831, 0.5557, 0.6814], ["O", 0.8556, 0.354, 0.8169], ["Si", 0.2638, 0.5243, 0.5745], ["O", 0.3008, 0.4213, 0.6059], ["Si", 0.5873, 0.0411, 0.7308], ["Hf", 0.9354, 0.4443, 0.9177], ["O", 0.3629, 0.5386, 0.5391], ["O", 0.0285, 0.172, 0.8455], ["O", 0.552, 0.9937, 0.7757], ["O", 0.4617, 0.0305, 0.4739], ["O", 0.4937, 0.3588, 0.5091], ["O", 0.6812, 0.1358, 0.824], ["O", 0.9502, 0.5696, 0.809], ["O", 0.255, 0.5734, 0.6977], ["O", 0.2501, 0.6561, 0.5952], ["O", 0.3791, 0.7557, 0.7235], ["O", 0.5839, 0.5908, 0.74], ["O", 0.2128, 0.7744, 0.6665], ["Hf", 0.6687, 0.596, 0.9127], ["Si", 0.3594, 0.0787, 0.8781], ["O", 0.5814, 0.6647, 0.9593], ["Hf", 0.6352, 0.8665, 0.6398], ["Si", 0.8646, 0.2038, 0.6462], ["Hf", 0.7248, 0.3937, 0.6969], ["O", 0.1661, 0.636, 0.9955], ["O", 0.8094, 0.7048, 0.9291], ["O", 0.9608, 0.3101, 0.6403], ["Si", 0.7672, 0.6942, 0.678], ["O", 0.8743, 0.3727, 0.4446], ["Hf", 0.5464, 0.7613, 0.7288], ["O", 0.4687, 0.9574, 0.5498], ["O", 0.2894, 0.4191, 0.8782], ["O", 0.8924, 0.0057, 0.8365], ["O", 0.5793, 0.6672, 0.4396], ["O", 0.2159, 0.205, 0.6101], ["Si", 0.9062, 0.8022, 0.9362], ["Si", 0.3313, 0.8826, 0.9351], ["O", 0.7662, 0.976, 0.6522], ["O", 0.7958, 0.7909, 0.7124], ["O", 0.7267, 0.1745, 0.4621], ["O", 0.2192, 0.6399, 0.8334], ["O", 0.2679, 0.7729, 0.9134], ["O", 0.9222, 0.1436, 0.6865], ["Si", 0.4598, 0.4956, 0.507], ["O", 0.035, 0.4899, 0.7147], ["Si", 0.9053, 0.8945, 0.8054], ["Hf", 0.377, 0.2576, 0.6219], ["O", 0.6104, 0.9202, 0.8447], ["O", 0.8544, 0.3435, 0.7275], ["Si", 0.8674, 0.1643, 0.9325], ["O", 0.1038, 0.7446, 0.5188], ["Hf", 0.0891, 0.6704, 0.7968], ["O", 0.2174, 0.4792, 0.7753], ["O", 0.0278, 0.8274, 0.8178], ["O", 0.5049, 0.3032, 0.5851], ["Si", 0.9459, 0.1255, 0.5632], ["Si", 0.6279, 0.6845, 0.4854], ["Hf", 0.3137, 0.4977, 0.826], ["O", 0.0277, 0.5453, 0.4733], ["O", 0.003, 0.9889, 0.5653], ["O", 0.4078, 0.5091, 0.4619], ["O", 0.9935, 0.7626, 0.4509], ["O", 0.0647, 0.7965, 0.6027], ["O", 0.4515, 0.0883, 0.8412], ["O", 0.6747, 0.8835, 0.5797], ["O", 0.8712, 0.8877, 0.9743], ["O", 0.7164, 0.536, 0.8027], ["O", 0.8564, 0.1257, 0.5262], ["Si", 0.4004, 0.9577, 0.5997], ["Si", 0.5102, 0.2548, 0.541], ["O", 0.0838, 0.5955, 0.6452], ["O", 0.2801, 0.5115, 0.9491], ["Si", 0.4642, 0.2804, 0.7188], ["O", 0.9852, 0.9197, 0.6685], ["O", 0.8598, 0.9375, 0.4379], ["O", 0.2553, 0.9801, 0.5147], ["O", 0.3893, 0.3793, 0.9892], ["O", 0.3614, 0.8591, 0.4352], ["O", 0.0284, 0.748, 0.9574], ["Hf", 0.1663, 0.6421, 0.9325], ["O", 0.5844, 0.3509, 0.7276], ["O", 0.1361, 0.4716, 0.5628], ["O", 0.6459, 0.7005, 0.8654], ["O", 0.8035, 0.757, 0.6347], ["O", 0.5691, 0.9248, 0.7013], ["Hf", 0.0398, 0.0017, 0.8728], ["O", 0.8159, 0.5063, 0.8736], ["O", 0.5285, 0.4831, 0.9047], ["O", 0.6185, 0.7161, 0.6735], ["O", 0.6811, 0.9865, 0.5088], ["O", 0.7569, 0.4705, 0.947], ["O", 0.1254, 0.146, 0.9856], ["O", 0.1283, 0.2669, 0.7461], ["O", 0.152, 0.3794, 0.6657], ["O", 0.5857, 0.7364, 0.7927], ["O", 0.9765, 0.0828, 0.919], ["Hf", 0.4075, 0.3818, 0.9243], ["Hf", 0.1455, 0.8852, 0.551], ["Si", 0.1551, 0.7092, 0.6275], ["O", 0.9651, 0.8608, 0.8976], ["O", 0.5207, 0.254, 0.9473], ["O", 0.362, 0.3104, 0.7509], ["O", 0.8764, 0.1129, 0.6072], ["O", 0.1548, 0.728, 0.7453], ["O", 0.0639, 0.3371, 0.9023], ["Si", 0.6625, 0.795, 0.8313], ["O", 0.4712, 0.8573, 0.6222], ["Si", 0.0817, 0.6793, 0.4765], ["O", 0.7925, 0.8094, 0.8119], ["O", 0.7409, 0.2697, 0.6546], ["O", 0.822, 0.2391, 0.8941]]}, "structure_after_r2scan": {"lattice_angstrom": [[11.361, 0.0, 0.0], [0.0, 11.361, 0.0], [0.0, 0.0, 33.551]], "sites_fractional": [["Ge", 0.9781, 0.005, 0.4155], ["Ge", 0.1865, 0.1961, 0.4496], ["Ge", 0.9817, 0.4772, 0.4297], ["Ge", 0.2567, 0.7618, 0.4141], ["Ge", 0.4505, 0.9789, 0.4236], ["Ge", 0.7717, 0.2703, 0.4244], ["Ge", 0.4932, 0.5397, 0.4198], ["Ge", 0.844, 0.7727, 0.4402], ["Ge", 0.1341, 0.3567, 0.3874], ["Ge", 0.344, 0.14, 0.3842], ["Ge", 0.1135, 0.8789, 0.3786], ["Ge", 0.3681, 0.6314, 0.3719], ["Ge", 0.6164, 0.3811, 0.3875], ["Ge", 0.8667, 0.139, 0.3757], ["Ge", 0.6263, 0.876, 0.3875], ["Ge", 0.8732, 0.6258, 0.3839], ["Ge", 0.0049, 0.2569, 0.3385], ["Ge", 0.248, 0.0008, 0.3386], ["Ge", 0.9965, 0.7456, 0.3385], ["Ge", 0.2412, 0.491, 0.3391], ["Ge", 0.495, 0.2483, 0.3425], ["Ge", 0.7425, 0.9985, 0.3396], ["Ge", 0.5078, 0.7589, 0.3384], ["Ge", 0.7443, 0.499, 0.3415], ["Ge", 0.125, 0.125, 0.2963], ["Ge", 0.375, 0.375, 0.2963], ["Ge", 0.125, 0.625, 0.2963], ["Ge", 0.375, 0.875, 0.2963], ["Ge", 0.625, 0.125, 0.2963], ["Ge", 0.875, 0.375, 0.2963], ["Ge", 0.625, 0.625, 0.2963], ["Ge", 0.875, 0.875, 0.2963], ["Ge", 0.0, 0.0, 0.254], ["Ge", 0.25, 0.25, 0.254], ["Ge", 0.0, 0.5, 0.254], ["Ge", 0.25, 0.75, 0.254], ["Ge", 0.5, 0.0, 0.254], ["Ge", 0.75, 0.25, 0.254], ["Ge", 0.5, 0.5, 0.254], ["Ge", 0.75, 0.75, 0.254], ["Ge", 0.125, 0.375, 0.2116], ["Ge", 0.375, 0.125, 0.2116], ["Ge", 0.125, 0.875, 0.2116], ["Ge", 0.375, 0.625, 0.2116], ["Ge", 0.625, 0.375, 0.2116], ["Ge", 0.875, 0.125, 0.2116], ["Ge", 0.625, 0.875, 0.2116], ["Ge", 0.875, 0.625, 0.2116], ["Ge", 0.0, 0.25, 0.1693], ["Ge", 0.25, 0.0, 0.1693], ["Ge", 0.0, 0.75, 0.1693], ["Ge", 0.25, 0.5, 0.1693], ["Ge", 0.5, 0.25, 0.1693], ["Ge", 0.75, 0.0, 0.1693], ["Ge", 0.5, 0.75, 0.1693], ["Ge", 0.75, 0.5, 0.1693], ["Ge", 0.125, 0.125, 0.127], ["Ge", 0.375, 0.375, 0.127], ["Ge", 0.125, 0.625, 0.127], ["Ge", 0.375, 0.875, 0.127], ["Ge", 0.625, 0.125, 0.127], ["Ge", 0.875, 0.375, 0.127], ["Ge", 0.625, 0.625, 0.127], ["Ge", 0.875, 0.875, 0.127], ["Ge", 0.0054, 0.9929, 0.0874], ["Ge", 0.2518, 0.2481, 0.0832], ["Ge", 0.0007, 0.4978, 0.0846], ["Ge", 0.2611, 0.7443, 0.0845], ["Ge", 0.5021, 0.9963, 0.0822], ["Ge", 0.7552, 0.2415, 0.0843], ["Ge", 0.5159, 0.4903, 0.0834], ["Ge", 0.748, 0.7543, 0.0839], ["Ge", 0.1249, 0.3752, 0.0406], ["Ge", 0.3796, 0.1231, 0.0394], ["Ge", 0.1358, 0.8784, 0.0455], ["Ge", 0.3918, 0.6174, 0.0429], ["Ge", 0.6497, 0.3693, 0.0377], ["Ge", 0.881, 0.1087, 0.0448], ["Ge", 0.6271, 0.8728, 0.037], ["Ge", 0.875, 0.6281, 0.0438], ["Ge", 0.0099, 0.2286, 0.0042], ["Ge", 0.2203, 0.026, 0.0007], ["Ge", 0.0409, 0.7198, 0.0108], ["Ge", 0.2726, 0.487, 0.0028], ["Ge", 0.4986, 0.2611, 0.9986], ["Ge", 0.7767, 0.9805, 0.9965], ["Ge", 0.5099, 0.7349, 0.9959], ["Ge", 0.8068, 0.4805, 0.996], ["O", 0.2134, 0.0412, 0.8665], ["O", 0.4011, 0.9548, 0.9049], ["O", 0.019, 0.2313, 0.5657], ["Si", 0.5627, 0.0089, 0.8194], ["Si", 0.2688, 0.7021, 0.7058], ["O", 0.5796, 0.5696, 0.5101], ["Hf", 0.8384, 0.1581, 0.8375], ["Hf", 0.1005, 0.3405, 0.6049], ["O", 0.419, 0.0906, 0.6141], ["Hf", 0.8497, 0.0014, 0.704], ["O", 0.2152, 0.2893, 0.8124], ["Si", 0.7203, 0.1217, 0.5074], ["O", 0.8859, 0.935, 0.7562], ["O", 0.6995, 0.0731, 0.7227], ["Hf", 0.9808, 0.336, 0.705], ["Si", 0.3787, 0.0376, 0.5137], ["O", 0.5593, 0.7925, 0.5071], ["O", 0.4654, 0.1029, 0.712], ["Si", 0.2055, 0.3091, 0.7637], ["O", 0.7625, 0.7165, 0.4818], ["O", 0.0703, 0.0889, 0.4484], ["O", 0.4621, 0.4993, 0.8037], ["O", 0.4202, 0.3028, 0.6757], ["Hf", 0.1717, 0.2407, 0.8682], ["O", 0.2639, 0.9198, 0.5895], ["O", 0.2251, 0.9557, 0.9536], ["O", 0.4105, 0.8335, 0.9722], ["O", 0.3352, 0.1932, 0.8963], ["Si", 0.5984, 0.8984, 0.5362], ["Si", 0.5833, 0.542, 0.7842], ["Si", 0.829, 0.4548, 0.8229], ["O", 0.7509, 0.0791, 0.9562], ["O", 0.3915, 0.1689, 0.5315], ["O", 0.9549, 0.4647, 0.9787], ["Hf", 0.9141, 0.8798, 0.6225], ["Si", 0.1296, 0.5214, 0.6829], ["O", 0.6295, 0.1904, 0.5359], ["O", 0.2072, 0.6773, 0.4546], ["O", 0.9126, 0.2501, 0.9611], ["O", 0.0385, 0.5536, 0.9036], ["O", 0.7623, 0.5184, 0.6707], ["O", 0.84, 0.3128, 0.8153], ["Si", 0.2592, 0.5197, 0.5747], ["O", 0.2917, 0.4238, 0.6089], ["Si", 0.5705, 0.0187, 0.7265], ["Hf", 0.9319, 0.4252, 0.9177], ["O", 0.3585, 0.5263, 0.5393], ["O", 0.0204, 0.1509, 0.8486], ["O", 0.5425, 0.9777, 0.7722], ["O", 0.4558, 0.034, 0.4736], ["O", 0.4977, 0.3573, 0.5067], ["O", 0.6791, 0.0872, 0.8258], ["O", 0.9395, 0.5207, 0.8028], ["O", 0.2619, 0.5626, 0.6923], ["O", 0.2499, 0.6527, 0.5939], ["O", 0.4019, 0.7293, 0.7194], ["O", 0.5923, 0.5414, 0.7352], ["O", 0.2319, 0.7715, 0.6641], ["Hf", 0.6632, 0.5791, 0.9126], ["Si", 0.3557, 0.0613, 0.8771], ["O", 0.5811, 0.6545, 0.9593], ["Hf", 0.6282, 0.8491, 0.6373], ["Si", 0.8389, 0.2237, 0.6442], ["Hf", 0.6816, 0.387, 0.7027], ["O", 0.1637, 0.6288, 0.9952], ["O", 0.806, 0.6865, 0.9266], ["O", 0.9363, 0.328, 0.6392], ["Si", 0.7526, 0.6567, 0.6708], ["O", 0.8747, 0.3719, 0.4457], ["Hf", 0.5728, 0.7274, 0.7241], ["O", 0.4618, 0.9583, 0.5486], ["O", 0.2847, 0.3987, 0.8746], ["O", 0.9121, 0.9713, 0.8308], ["O", 0.5829, 0.6593, 0.4383], ["O", 0.205, 0.2109, 0.6148], ["Si", 0.9011, 0.7851, 0.9345], ["Si", 0.3278, 0.8709, 0.9353], ["O", 0.7642, 0.9561, 0.651], ["O", 0.7577, 0.7271, 0.7129], ["O", 0.7206, 0.1763, 0.4631], ["O", 0.1931, 0.6062, 0.8238], ["O", 0.2627, 0.7623, 0.9135], ["O", 0.9044, 0.162, 0.6845], ["Si", 0.4571, 0.4929, 0.5066], ["O", 0.0331, 0.5126, 0.7194], ["Si", 0.8941, 0.8636, 0.7977], ["Hf", 0.3696, 0.2619, 0.6221], ["O", 0.5734, 0.8789, 0.8393], ["O", 0.8261, 0.3584, 0.7295], ["Si", 0.8582, 0.1449, 0.9326], ["O", 0.1057, 0.7482, 0.5209], ["Hf", 0.0748, 0.6191, 0.7801], ["O", 0.2124, 0.4526, 0.7665], ["O", 0.9992, 0.7697, 0.7981], ["O", 0.4926, 0.311, 0.5834], ["Si", 0.9291, 0.1259, 0.5662], ["Si", 0.6227, 0.6829, 0.4844], ["Hf", 0.2964, 0.4727, 0.8204], ["O", 0.027, 0.5472, 0.4751], ["O", 0.9871, 0.989, 0.5708], ["O", 0.4041, 0.5105, 0.4619], ["O", 0.9942, 0.7657, 0.4543], ["O", 0.07, 0.7965, 0.6034], ["O", 0.444, 0.0683, 0.839], ["O", 0.6628, 0.867, 0.5773], ["O", 0.8597, 0.8713, 0.9716], ["O", 0.7016, 0.493, 0.8035], ["O", 0.8506, 0.1244, 0.5263], ["Si", 0.3948, 0.9627, 0.5985], ["Si", 0.5048, 0.2566, 0.5403], ["O", 0.0803, 0.6054, 0.6467], ["O", 0.2724, 0.4992, 0.948], ["Si", 0.4425, 0.2437, 0.7185], ["O", 0.9798, 0.9202, 0.6709], ["O", 0.8514, 0.9301, 0.4368], ["O", 0.247, 0.9861, 0.5144], ["O", 0.3834, 0.3698, 0.9885], ["O", 0.3598, 0.8588, 0.4359], ["O", 0.0211, 0.7337, 0.9576], ["Hf", 0.1599, 0.6316, 0.9325], ["O", 0.5588, 0.304, 0.7365], ["O", 0.1304, 0.4686, 0.5632], ["O", 0.6393, 0.6709, 0.8627], ["O", 0.8101, 0.7356, 0.6342], ["O", 0.5739, 0.8966, 0.6994], ["Hf", 0.038, 0.9842, 0.8741], ["O", 0.8165, 0.4741, 0.8717], ["O", 0.5211, 0.4692, 0.9061], ["O", 0.6066, 0.6879, 0.6625], ["O", 0.6753, 0.9858, 0.509], ["O", 0.7532, 0.4565, 0.9469], ["O", 0.1259, 0.1408, 0.985], ["O", 0.0864, 0.2605, 0.7439], ["O", 0.1254, 0.3862, 0.6677], ["O", 0.5837, 0.6936, 0.7877], ["O", 0.964, 0.0571, 0.9204], ["Hf", 0.3993, 0.3672, 0.9232], ["Hf", 0.137, 0.8943, 0.5515], ["Si", 0.1627, 0.7093, 0.6273], ["O", 0.9659, 0.8374, 0.8956], ["O", 0.5124, 0.2416, 0.9475], ["O", 0.3239, 0.2538, 0.7454], ["O", 0.8453, 0.1335, 0.6062], ["O", 0.1725, 0.7137, 0.7405], ["O", 0.0617, 0.3178, 0.9029], ["Si", 0.6461, 0.7628, 0.8274], ["O", 0.4647, 0.8653, 0.6225], ["Si", 0.0834, 0.6806, 0.4787], ["O", 0.7718, 0.7989, 0.8095], ["O", 0.7127, 0.2718, 0.6575], ["O", 0.8106, 0.2096, 0.8929]]}, "definitions": "The barrier for holes is the channel's valence edge less the insulator's, and that for electrons is the insulator's conduction edge less the channel's. By our own rule, the glass's valence edge passes over one filled level for every 20 anions, which in oxides usually puts it 0.2 to 0.7 eV under the highest, and with nitrogen can put it further. Its conduction edge passes over up to as many empty levels that are spread over fewer than ten atoms.", "run_times": ["r²SCAN and HSE06 on the channel's crystal in our DFT code (8 atoms): 44 s on 16 vCPUs (Intel Xeon).", "melt, quench and vibrations of the glass with PET-MAD, 6 runs (105 atoms): 2,410 to 2,754 s each on 4 vCPUs (AMD EPYC).", "r²SCAN relaxation of the glass in our DFT code, 6 runs (105 atoms): 123 to 707 s each on 16 vCPUs (AMD EPYC, Intel Xeon).", "levels of the glass in our DFT code, once with HSE06 and twice with dielectric-dependent PBE0, 6 runs (105 atoms): 325 to 522 s each on 16 vCPUs (AMD EPYC).", "melt and quench of the insulator on the channel with PET-MAD, 10 runs (239 atoms): 685 to 4,599 s each on 16 vCPUs (AMD EPYC, Intel Xeon).", "r²SCAN relaxation of the stack in our DFT code, 10 runs (239 atoms): 248 to 460 s each on 16 vCPUs (AMD EPYC, Intel Xeon)."]}